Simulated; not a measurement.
{"formula": "BiO(NO3)", "space_group": "Aem2", "property": "Pockels effect", "method": {"name": "r²SCAN perturbation theory for χ⁽²⁾, the Raman tensors and the Born charges, and r²SCAN+rVV10 finite displacements for the vibrations at Γ, in a clamped cell at 0 K and at low optical frequency", "program": "The DFT code, with our own scripts for combining those by Veithen, Gonze and Ghosez's formula", "known_error": "In our tests on ten bulk crystals with gaps over 1.5 eV in r²SCAN, a main entry was typically 16% from the measured one and 0.6 to 1.3 times it, but three or four times off against films of AlN and GaN, and other entries were rougher."}, "notes": ["r is in Voigt's notation, with x, y and z along a, b and c. Symmetry gives the entries that aren't listed, and all change sign in the inverted crystal.", "Each largest value is over all polarisations of the light and directions of the field. The field's sense, which isn't given, is the one that makes r positive, and its parts' signs follow that.", "A field E changes the refractive index n by −n³rE/2.", "A direction in square brackets is a lattice vector's.", "Where a cation has a lone pair, as Pb, Bi and Sn can, r²SCAN can greatly overstate the polar distortion, as it did in PbTiO₃ and Sn₂P₂S₆.", "The tests that give the known error had no compound of Bi.", "The values leave out spin–orbit coupling.", "The remaining notes are on the crystal's structure and ground state.", "Without spin–orbit coupling, a wide gap in r²SCAN+rVV10 of an oxide of Bi is typically within about 10% of the measured edge of absorption.", "With spin–orbit coupling a gap in r²SCAN+rVV10 is usually too narrow, so it needn't be nearer the real one than the gap without."], "caution": "The crystal's structure or ground state is in some doubt; see the notes after the results.", "values": {"largest_r_pm_per_V": 15.5, "largest_n3r_pm_per_V": 131, "largest_n3r_over_the_permittivity_along_the_field_pm_per_V": 6.28, "of_the_largest_r": {"light_polarised": "at θ = 41° from z and φ = 90° from x", "field": "at θ = 50° from z and φ = 90° from x", "electrons_part_pm_per_V": 0.52, "ions_part_pm_per_V": 15.0, "clamped_permittivity_along_the_field": 24.6, "vibrations_that_give_most": [{"frequency_cm-1": 149, "part_pm_per_V": 6.25, "kinetic_energy": "93% on O"}, {"frequency_cm-1": 84, "part_pm_per_V": 2.7, "kinetic_energy": "68% on O, 16% on N and 16% on Bi"}, {"frequency_cm-1": 106, "part_pm_per_V": 2.46, "kinetic_energy": "94% on O"}]}, "of_the_largest_n3r_over_the_permittivity": {"light_polarised": "along [011]", "field": "at θ = 34° from z and φ = 42° from x", "refractive_index": 2.04, "r_pm_per_V": 12.4, "electrons_part_pm_per_V": 0.43, "ions_part_pm_per_V": 12.0, "clamped_permittivity_along_the_field": 16.8, "vibrations_that_give_most": [{"frequency_cm-1": 84, "part_pm_per_V": 3.54, "kinetic_energy": "68% on O, 16% on N and 16% on Bi"}, {"frequency_cm-1": 149, "part_pm_per_V": 3.04, "kinetic_energy": "93% on O"}]}, "r_pm_per_V": {"r42": 12.0, "r33": 11.5, "r23": 7.77, "r13": -2.58, "r51": -0.12}, "electrons_parts_pm_per_V": {"r42": 0.39, "r33": 0.37, "r23": 0.33, "r13": -0.73, "r51": -0.72}, "ions_parts_pm_per_V": {"r42": 11.7, "r33": 11.1, "r23": 7.44, "r13": -1.84, "r51": 0.59}, "refractive_indices_for_light_polarised": {"along a": 1.943, "along b": 2.126, "along c": 1.963}}, "structure": {"cell": {"a": 9.434, "b": 5.762, "c": 5.763}, "sites": [["Bi", "4c", 0.1285, 0.25, 0], ["N", "4c", 0.3586, 0.25, 0.3599], ["O", "4a", 0, 0, 0.2079], ["O", "4c", 0.4629, 0.25, 0.4771], ["O", "8d", 0.2975, 0.0626, 0.2906]], "relaxed_in": "r²SCAN+rVV10", "starting_structure": "a calculated one, made by putting other elements into a structure from the Materials Project or the Crystallography Open Database and relaxing it with the learned potential PET-OMat"}, "ground_state": {"method": "r²SCAN+rVV10", "program": "dft", "energy_above_hull_meV_per_atom": 43, "magnetic_order": "none"}, "notes_on_the_results": {"notes": ["The electrons' response keeps r²SCAN's own gap, which is about 3.5 eV on its k-mesh, though a mesh can miss the band edges. The cell is clamped, as above its acoustic resonances, so the part that a piezoelectric strain adds is left out.", "The product n³r is largest for about the same light and field as r.", "The remaining notes are on the crystal's structure and ground state.", "The crystal lies 43 meV per atom above another structure of this formula, one built by analogy with a form of YNO₄, in space group Pcca."]}, "run_times": {"this_property": ["r²SCAN DFPT Raman tensors and χ⁽²⁾ with their ground state (12 atoms, 32 k-points, 75-point k-mesh for the density and further k-points of its own for the field's response): 54 s on 16 vCPUs (AMD EPYC).", "r²SCAN+rVV10 finite-difference Γ-point phonons with their ground state (12 atoms, 64 k-points): 50 s on 16 vCPUs (Intel Xeon).", "r²SCAN DFPT permittivity and Born charges with their ground state (12 atoms, 64 k-points, further k-points of its own for the field's response): 14 s on 16 vCPUs (AMD EPYC).", "Together these used 31 vCPU-minutes."]}}